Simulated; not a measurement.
{"formula": "Cu6As4S9", "space_group": "P1", "property": "point defect", "of": {"defect": "As on S's site", "site": ["S", "1a", 0.2493, 0.4914, 1.0094]}, "method": {"name": "HSE06 supercell at one k-point, with the atoms held where r²SCAN left them after a search in PBEsol, and corrected for its size", "program": "VASP 6.6.1, with our DFT code for the band gap and the permittivities, and pydefect 0.10.1 for the correction"}, "notes": ["Only the nearest neighbours are listed, so longer bonds may be left out.", "The remaining notes are on the crystal's structure and ground state.", "r²SCAN puts Cu's and Ag's filled d levels too high, so such a compound's gap is typically 0.6 to 1.1 eV too narrow, and can close."], "caution": "Some of these results are doubtful; see the notes after them.", "values": {"host_band_gap_eV": 1.11, "stable_charges": [0, -1], "transition_levels": [{"charges": "0/-1", "above_valence_band_eV": null, "below_conduction_band_eV": null}]}, "structure": {"cell": {"a": 9.078, "b": 9.07, "c": 9.829, "alpha": 90.11, "beta": 107.75, "gamma": 109.44}, "sites": [["Cu", "1a", 0, 0, 0], ["Cu", "1a", 0.0441, 0.3502, 0.8063], ["Cu", "1a", 0.1327, 0.0503, 0.3971], ["Cu", "1a", 0.3369, 0.4508, 0.5994], ["Cu", "1a", 0.378, 0.7764, 0.4043], ["Cu", "1a", 0.4468, 0.143, 0.1904], ["Cu", "1a", 0.4979, 0.4978, 0.9969], ["Cu", "1a", 0.5759, 0.1692, 0.6014], ["Cu", "1a", 0.647, 0.5259, 0.3848], ["Cu", "1a", 0.6911, 0.9051, 0.1918], ["Cu", "1a", 0.8043, 0.5962, 0.8066], ["Cu", "1a", 0.8518, 0.9369, 0.6099], ["As", "1a", 0.091, 0.6983, 0.6134], ["As", "1a", 0.1764, 0.3894, 0.2177], ["As", "1a", 0.2558, 0.7536, 0.999], ["As", "1a", 0.2811, 0.0657, 0.7817], ["As", "1a", 0.5095, 0.8319, 0.7843], ["As", "1a", 0.756, 0.2549, 1.0007], ["As", "1a", 0.8713, 0.2854, 0.3738], ["As", "1a", 0.9286, 0.6106, 0.2052], ["S", "1a", 0.054, 0.1022, 0.8004], ["S", "1a", 0.0816, 0.4387, 0.5982], ["S", "1a", 0.1313, 0.7963, 0.3941], ["S", "1a", 0.2015, 0.1509, 0.2019], ["S", "1a", 0.2493, 0.4914, 1.0094], ["S", "1a", 0.3359, 0.1976, 0.6002], ["S", "1a", 0.4014, 0.5328, 0.3963], ["S", "1a", 0.4363, 0.8856, 0.2058], ["S", "1a", 0.4889, 0.2433, 0.9887], ["S", "1a", 0.549, 0.5988, 0.7955], ["S", "1a", 0.5932, 0.9258, 0.5995], ["S", "1a", 0.6343, 0.2735, 0.4048], ["S", "1a", 0.6999, 0.6543, 0.1972], ["S", "1a", 0.7409, 0.9893, 0.9866], ["S", "1a", 0.7831, 0.3352, 0.7942], ["S", "1a", 0.8367, 0.6815, 0.5946], ["S", "1a", 0.8799, 0.0429, 0.4027], ["S", "1a", 0.9964, 0.7473, 0.0107]], "relaxed_in": "r²SCAN", "starting_structure": "a measured one from the Crystallography Open Database"}, "ground_state": {"method": "r²SCAN", "program": "our DFT code", "energy_above_hull_meV_per_atom": 32, "magnetic_order": "none"}, "notes_on_the_results": {"notes": ["Charges from +1 to −1 were calculated, in a supercell of 76 atoms whose images lie 10.5 Å apart. There, at one mean-value k-point, away from Γ, VASP relaxed ten defect structures with PBEsol, and then, with r²SCAN, the best at each charge that the defect held. A relaxation stops, often at its first step in the second functional, once it is predicted to gain under 4 meV more in the first or 8 meV in the second, and that gain is counted. One that runs out of steps may have up to 50 meV left. The size correction (after Kumagai and Oba) uses a static permittivity of 13.0 to 15.3 by axis, from our DFT code's perturbation theory with r²SCAN. That functional gives this crystal a direct gap of only 0.52 eV, so the permittivity is a rough one, from a coarse k-mesh that avoids the points of high symmetry. Of three sites it is on the one that is lowest at a charge of −1, by 0.74 and 0.92 eV in PBEsol. Its other charges were started only there, and on another site its levels may differ. Of the 18 sites that S has, only three were calculated.", "VASP then ran HSE06 on two of the defect's structures and on the perfect cell, with the atoms held. Those are the states that were stable in r²SCAN or might become so, and the hybrid hasn't tested any other charge. The valence-band top is the perfect cell's highest level, moved by r²SCAN's step from its k-point to the true top, and the gap of 1.1 eV is HSE06's by our DFT code.", "A carrier is widely spread in the hybrid. In so small a cell its exchange with itself and the size correction then make its level too deep, so that isn't settled. In our tests such acceptors came out 0.15 to 0.35 eV deeper than measured.", "As the Fermi level rises through the gap, the defect's charge goes from 0 to −1. (0/−1) isn't settled, and came out 0.15 eV above the valence-band top and 0.96 eV below the conduction-band bottom. No positive state was found to be stable in the gap.", "Counting from the valence-band top, the study from r²SCAN's energies, in the same gap, has (0/−1) shallow, about 0.036 eV from the valence-band top by a hydrogen-like model.", "At a charge of −1, it has 2 Cu at 2.34 Å and 2 As at 2.42 Å, where S had 2 Cu at 2.28 Å and 2 As at 2.36 to 2.43 Å. At a charge of 0, with one unpaired electron and 33% of the atoms' spin on three Cu, one As and two S, it has 2 Cu at 2.37 Å and 2 As at 2.44 Å, where S had 2 Cu at 2.28 Å and 2 As at 2.36 to 2.43 Å.", "At a charge of 0 a carrier has a wide orbital, which in so small a cell gains up to 0.09 eV too much by exchange with itself, so it may be bound that much less."], "on_the_method": {"known_error": "This sort of defect wasn't checked systematically, but donors' levels deeper than 0.1 eV were 0.3 eV from measured ones on average, and anion vacancies' 0.5 eV."}}, "run_times": {"this_property": ["Our DFT code, r²SCAN single point (38 atoms, 18 k-points): 11 s on 16 vCPUs (AMD EPYC).", "Our DFT code, HSE06 single point with band energies (38 atoms, 12 k-points, bands at 3 k-points): 6.2 min on 32 vCPUs (AMD EPYC).", "Our DFT code, r²SCAN single point with band energies (38 atoms, 36 k-points, bands at 4 k-points): 49 s on 16 vCPUs (AMD EPYC).", "Our DFT code, r²SCAN DFPT permittivity and Born charges with their ground state (38 atoms, 12 k-points): 25 min on 16 vCPUs (AMD EPYC).", "Our DFT code, r²SCAN DFPT Γ-point phonons with their ground state (38 atoms, 12 k-points): 8.3 min on 16 vCPUs (AMD EPYC).", "pydefect, finite-size charge corrections, 10 runs: 2 to 3 s each on 4 vCPUs, summing to 21 s.", "Its runs, timed or not, include those on the perfect crystal, and the semilocal search for the defect's structures."]}}